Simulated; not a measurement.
{"formula": "CoGaRhS4", "space_group": "P4_122", "property": "relaxed structure and formation energy", "method": {"name": "r²SCAN", "program": "dft", "known_error": "On magnetic metals in our tests, it missed measured formation enthalpies by 0.08 eV per atom and volumes by 2% on average. Its competing phases and elements may have used any of our builds. Put on one zero, their energies agreed within 0.13 meV per atom in nine of ten, but about one magnetic run in fifty ended in another state."}, "notes": ["A learned potential took the relaxation's first steps, and DFT finished it. No distortion of lower symmetry was looked for, except any that an order of spins or orbitals brings, so the crystal may be unstable against one.", "The hull is built from a list of measured and predicted phases of these elements, in the same method. Most of those were relaxed by a learned potential and then loosely by DFT, which in a few left the potential's cell as it was.", "In our tests the cohesive energies of 22 transition metals missed by 0.4 eV per atom on average, and a compound carries its elements' errors in proportion.", "The states at the Fermi level are averaged over about 0.1 eV.", "A label such as S1 counts that element's sites, in the structure's order.", "Our list of phases has no other structure of this formula, so none was compared.", "Without a U, r²SCAN can turn an insulating sulfide or selenide with moments into a metal, as r²SCAN did GaV₄S₈ in our tests, though most such metals had no gap in HSE06 either.", "r²SCAN can give a metal moments that are too large, or that the real one lacks, and can choose the wrong order."], "structure": {"cell": {"a": 6.936, "c": 9.875}, "sites": [["Co", "4a", 0, 0.2473, 0], ["Ga", "4c", 0.2501, 0.2501, 0.375], ["Rh", "4b", 0.5, 0.2457, 0], ["S", "8d", 0.0199, 0.244, 0.7645], ["S", "8d", 0.2441, 0.4721, 0.9895]], "relaxed_in": "r²SCAN", "before_relaxation": {"source": "a calculated one from the Open Quantum Materials Database", "space_group": "P4_122", "cell": {"a": 7.002, "c": 9.871}, "sites": [["Co", "4a", 0, 0.2434, 0], ["Ga", "4c", 0.2503, 0.2503, 0.375], ["Rh", "4b", 0.5, 0.2431, 0], ["S", "8d", 0.0244, 0.2408, 0.7686], ["S", "8d", 0.2411, 0.4643, 0.9899]]}}, "values": {"formation_energy_eV_per_atom": -0.619, "energy_above_hull_meV_per_atom": 58, "cohesive_energy_eV_per_atom": 4.16, "band_gap_eV": 0.0, "states_at_fermi_level_per_eV_per_atom": 0.26, "unenhanced_sommerfeld_coefficient_mJ_per_K2_per_mol_of_atoms": 0.61, "density_g_per_cm3": 5.03, "volume_Å3_per_atom": 16.97, "magnetic_order": "ferromagnetic", "kind_of_order_is_decided_in_this_method": true, "net_moment_μB_per_formula_unit": 1.0, "dimensions_of_bonding": 3, "is_polar": false, "nearest_neighbours_Å": {"Co–S": 2.3, "Ga–S": 2.33, "Rh–S": 2.37}, "neighbours": {"Co": "6 S (2 at 2.30, 2 at 2.32 and 2 at 2.33 Å) [CoS₆ octahedron, angles 84 to 96°]", "Ga": "4 S (2 at 2.33 and 2 at 2.35 Å) [GaS₄ tetrahedron]", "Rh": "6 S at 2.37 Å [RhS₆ octahedron, angles 83 to 97°]", "S1": "2 Co at 2.32 and 2.33 Å, 1 Ga at 2.33 Å and 1 Rh at 2.37 Å", "S2": "1 Co at 2.30 Å, 1 Ga at 2.35 Å and 2 Rh at 2.37 Å"}, "shortest_distances_of_other_pairs_Å": {"Co–Co": 3.46, "Co–Rh": 3.47, "Rh–Rh": 3.51}, "lowest_mixture_of_other_formulas": [{"formula": "CoGa2S4", "space_group": "I-4", "share_of_atoms": 0.5, "formation_energy_eV_per_atom": -0.743, "structure_is_from": "the Materials Project"}, {"formula": "CoRh2S4", "space_group": "Fd-3m", "share_of_atoms": 0.5, "formation_energy_eV_per_atom": -0.61, "structure_is_from": "the Materials Project"}], "energy_above_that_mixture_meV_per_atom": 58}, "notes_on_the_results": {"notes": ["Through its 6 S, Co shares edges with 2 Co and 4 Rh, and corners with 6 Ga. Through its 4 S, Ga shares corners with 6 Co and 6 Rh. Through its 6 S, Rh shares edges with 4 Co and 2 Rh, and corners with 6 Ga.", "The formation energy is relative to ferromagnetic fcc Co (lower in r²SCAN than its usual form), α-Ga, fcc Rh and orthorhombic S₈."]}, "run_times": {"relaxation_and_ground_state": ["The learned potential PET-OMat, first guess at the structure, which DFT may not use (28 atoms): 9 s on 4 vCPUs (AMD EPYC).", "r²SCAN single point, 2 runs (28 atoms): 43 s (96 k-points, light settings) and 62 s (36 k-points, spin-polarised) on 4 vCPUs (AMD EPYC).", "r²SCAN single point, 18 runs (spin-polarised): from 18 s (28 atoms, 108 k-points, light settings) to 99 s (56 atoms, 48 k-points, light settings) on 16 vCPUs, summing to 17 min.", "r²SCAN relaxation, 6 runs (spin-polarised): from 27 s (28 atoms, 36 k-points, 6 steps) to 2.1 min (28 atoms, 96 k-points, 8 steps) on 16 vCPUs (AMD EPYC), summing to 7.8 min.", "r²SCAN single point with band energies, 2 runs (28 atoms, 245 k-points, spin-polarised): 40 s (bands at 11 k-points) and 94 s (bands at 78 k-points) on 16 vCPUs.", "Together these used 7.2 vCPU-hours."]}}